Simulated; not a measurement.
{"formula": "BaAl2Si2", "space_group": "P-3m1", "property": "electric field gradients and quadrupole couplings", "method": {"name": "r²SCAN", "program": "dft", "known_error": "In our tests on 74 crystals, 83 quadrupole couplings of various elements lay typically 10% from the measured ones, and within 25% four times in five, though small ones can be far off."}, "notes": ["The gradients are for atoms at rest. Vzz is the tensor's principal value of largest size. A coupling is the size of eQVzz/h, for the isotope's tabulated quadrupole moment Q (Stone, IAEA, INDC(NDS)-0833, 2021)."], "caution": "Some of these results are doubtful; see the notes after them.", "values": {"sites": {"Ba": {"Vzz_1e21_V_per_m2": -6.17, "asymmetry": 0.0, "isotope": "137Ba", "quadrupole_coupling_size_MHz": 35.2, "highest_NQR_line_MHz": 17.6}, "Al": {"Vzz_1e21_V_per_m2": 0.07, "asymmetry": 0.0, "Vzz_axis": "along c (towards a neighbouring Si)", "isotope": "27Al", "quadrupole_coupling_size_MHz": 0.26, "highest_NQR_line_MHz": 0.078}, "Si": {"Vzz_1e21_V_per_m2": -0.53, "asymmetry": 0.0}}}, "structure": {"cell": {"a": 4.24, "c": 7.794}, "sites": [["Ba", "1a", 0, 0, 0], ["Al", "2d", "1/3", "2/3", 0.3797], ["Si", "2d", "1/3", "2/3", 0.7115]], "relaxed_in": "r²SCAN", "starting_structure": "a calculated one from the Alexandria database"}, "ground_state": {"method": "r²SCAN", "program": "dft", "energy_above_hull_meV_per_atom": 29, "magnetic_order": "none"}, "notes_on_the_results": {"notes": ["By Löwdin's projections, Al's p orbital along the axis of Vzz holds 0.64 electrons, and the two across it 0.63 each on average. These counts move charge from anions to cations, so they compare only between sites with like neighbours, and to about 0.03 electron. In our tests an imbalance of under 0.2 electron followed the gradient poorly.", "At Ba and Si, a coarser mesh of k-points may change the gradient by up to a quarter, or by 0.04 × 10²¹ V/m² where it is small.", "The remaining notes are on the crystal's structure and ground state.", "The crystal lies 29 meV per atom above another structure of this formula, a measured one (COD 4308097) in space group Pnma."]}, "run_times": {"this_property": ["r²SCAN single point with electric field gradients (5 atoms, 3,993 k-points): 13 s on 16 vCPUs (Intel Xeon).", "r²SCAN single point with electric field gradients (5 atoms, 1,800 k-points): 15 s on 4 vCPUs (Intel Xeon).", "r²SCAN single point (5 atoms, 972 k-points): 10 s on 4 vCPUs (Intel Xeon).", "Together these used 5.1 vCPU-minutes."]}}